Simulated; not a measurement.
{"formula": "LaCrSi", "space_group": "Pnma", "property": "magnetic ground state among collinear orders", "method": {"name": "r²SCAN", "program": "dft", "known_error": "On insulators without a U in our tests, it told rightly whether a magnet has a net moment or is an antiferromagnet in 124 of 135, missed measured ordered moments by 0.4 μB on average, and gave an order to 9 of 22 that really have none. Its competing phases and elements may have used any of our builds. Put on one zero, their energies agreed within 0.13 meV per atom in nine of ten, but about one magnetic run in fifty ended in another state."}, "notes": ["The moments are spins alone, and a site's is that within a sphere whose radius is about 0.4 of its atom's shortest bond.", "r²SCAN puts the magnetic metals Cr, Fe and Co too low in energy beside many of their compounds, so one that has been made can seem unstable, most of all where that element is among its competing phases."], "caution": "Some of these results are doubtful; see the notes after them.", "structure": {"cell": {"a": 7.505, "b": 4.491, "c": 7.83}, "sites": [["La", "4c", 0.002, 0.25, 0.1937], ["Cr", "4c", 0.1538, 0.25, 0.5711], ["Si", "4c", 0.2991, 0.25, 0.8977]], "relaxed_in": "r²SCAN", "starting_structure": "a guess, made by putting other elements into a known structure and scaling its cell"}, "values": {"magnetic_order": "antiferromagnetic", "kind_of_order_is_decided_in_this_method": true, "net_moment_μB_per_formula_unit": 0.0, "site_moments_μB": {"La": [0.04, -0.04], "Cr": [3.51, -3.51], "Si": [0.08, -0.08]}, "list_of_orders": [{"order": "the ground state's order (spins opposed in all of the Cr–Cr pairs at 3.25 Å, none at 4.40 Å and all at 4.77 Å)", "energy_meV_per_magnetic_atom": -178}, {"order": "spins opposed in all of the Cr–Cr pairs at 3.25 Å, none at 4.40 Å and half at 4.77 Å", "energy_meV_per_magnetic_atom": -133}, {"order": "spins opposed in all of the Cr–Cr pairs at 3.25 Å, none at 4.40 Å and none at 4.77 Å", "energy_meV_per_magnetic_atom": -102}, {"order": "spins opposed in half of the Cr–Cr pairs at 3.25 Å, none at 4.40 Å and none at 4.77 Å", "energy_meV_per_magnetic_atom": -71}, {"order": "parallel spins", "energy_meV_per_magnetic_atom": 0}]}, "ground_state": {"method": "r²SCAN", "program": "dft", "energy_above_hull_meV_per_atom": 44}, "notes_on_the_results": {"notes": ["By their coarse meshes of k-points, the list's energies can be several meV off.", "Another structure of this formula, one built by analogy with a form of LaMnSi, in space group P4/nmm, lies 29 meV per atom below the crystal.", "Spins are opposed in all of the Cr–Cr pairs at 3.41 Å and in none at 4.49 Å. The spins form alternating (011) layers, 1.4 to 2.5 Å apart.", "This is the lowest state found from 18 collinear starts. The list's distances and energies, per Cr, are from rougher runs with fewer k-points, on the structure relaxed from parallel spins. With the two compared states relaxed and with the full k-points, this state lies 220 meV per Cr below parallel spins. The list leaves out further states, from −49 up.", "Calculated moments can open a gap as narrow as this crystal's in one that is really a metal, as r²SCAN's do in TaSe₂, though a real gap may also be wider."]}}